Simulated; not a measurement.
{"formula": "Sr2CuAuP2", "space_group": "P-6m2", "property": "orbital make-up of the electronic states", "method": {"name": "r²SCAN, with Löwdin's projections of the states", "program": "our DFT code", "known_error": "In our tests on 61 crystals, our DFT code and VASP agreed within 0.05 eV on a centre and 1 point on a share nine times in ten, but another choice of orbitals often changes a share by 10 to 60% of itself, and typically moves a centre by 0.1 eV, or by 0.3 for an early metal's d and 0.7 for a metal's p."}, "notes": ["Our DFT code projects the states on free atoms' orbitals, made orthogonal by Löwdin's method, and our own script averages over energy, so counts and shares are approximate.", "A shell's centre is the mean energy of the middle 80% of its filled states, over all its element's atoms, and its marks are the means around their 10% and 90% points. Its count includes its share of the bonds, so a formally empty shell has one too.", "Energies are from the Fermi level, and states are counted down to −12 eV, or −17 for P 3p. A shell may have gaps between its marks, so its centre is a mean and needn't be a level. Weight in a distant band can pull a mark far out, and the centre too.", "Densities of states are of both spins, and are converged to about 5%, except beside narrow peaks and in dips. Those at the Fermi level are averaged over about 0.1 eV, so beside a steep edge they take in its tail.", "The rest of the states lies in shells that aren't named, such as most elements' outer s, or in no orbital, as between the atoms. Most metals' empty p shells aren't projected on, so their neighbours' counts and shares take in part of that weight.", "The empty d shell of Sr is projected on for the shares, and not for the counts.", "The d shell of Sr is wide enough to take in part of the neighbours' states, so its weight at the Fermi level can be too high.", "These states are calculated without spin–orbit coupling, which would split Au 5d."], "structure": {"cell": {"a": 4.235, "c": 8.511}, "sites": [["Sr", "2g", 0, 0, 0.2459], ["Cu", "1c", "1/3", "2/3", 0], ["Au", "1f", "2/3", "1/3", 0.5], ["P", "1d", "1/3", "2/3", 0.5], ["P", "1e", "2/3", "1/3", 0]], "relaxed_in": "r²SCAN", "starting_structure": "a calculated one from the Open Quantum Materials Database"}, "values": {"filled_shells": {"Cu 3d": {"electrons_per_atom": 9.8, "centre_eV": -3.56, "lower_mark_eV": -4.4, "upper_mark_eV": -2.4}, "Au 5d": {"electrons_per_atom": 9.6, "centre_eV": -5.83, "lower_mark_eV": -7.0, "upper_mark_eV": -3.9}, "P 3p": {"electrons_per_atom": 4.6, "centre_eV": -3.5, "lower_mark_eV": -6.5, "upper_mark_eV": -1.7}}, "states_at_the_fermi_level_per_eV_per_atom": 0.1, "mean_states_per_eV_per_atom_in_ranges_from_the_fermi_level": {"−1.5 to 0 eV": 0.11, "−0.3 to 0 eV": 0.047, "0 to 0.3 eV": 0.21, "0 to 1.5 eV": 0.42}, "shares_at_the_fermi_level_percent": {"Sr 4d": 60, "P 3p": 17, "Au 5d": 5, "Cu 3d": 1, "the rest": 18}, "states_at_the_fermi_level_per_eV_per_atom_of_its_element": {"Sr 4d": 0.18, "Cu 3d": 0.005, "Au 5d": 0.028, "P 3p": 0.05}}, "ground_state": {"method": "r²SCAN", "program": "our DFT code", "energy_above_hull_meV_per_atom": 21, "magnetic_order": "none"}, "notes_on_the_results": {"notes": ["Within 1.5 eV of the Fermi level the density of states, per eV and atom and averaged over about 0.1 eV, is highest (0.62) at +0.55 eV. Within 1.5 eV of the Fermi level it is lowest (0.041) at −0.20 eV."]}, "run_times": {"this_property": ["Our DFT code, r²SCAN single point with density of states, 2 runs (6 atoms, 400 k-points, 2,592-point k-mesh for the density of states): 49 to 50 s each on 4 vCPUs (AMD EPYC).", "Of these, the runs added for the analysis of the shells (methods run: r²SCAN) used 3.3 vCPU-minutes.", "Of these, the runs added for the analysis of the Fermi level (methods run: r²SCAN) used 3.3 vCPU-minutes.", "A calculation may also rest on runs that weren't added for it."]}}